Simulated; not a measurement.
{"film": "Rh", "face": "Rh(211)", "precursor": "Rh(acac)(CO)2", "co_reactants": ["B2H6"], "abbreviations": {"Hacac": "acetylacetone (enol), C5H8O2", "acac": "acetylacetonate, C5H7O2"}, "about": "A calculated cycle of thermal atomic layer deposition (ALD), in growth on one face of the film itself, so it says nothing of nucleation on another material. Its values are calculated, and use a measurement only where they say so. The precursor and the process may never have been tried, and volatility wasn't calculated. * marks an adsorbed species, (g) a gas and (s) a solid. Formulas show which atoms are joined, and no multiple bonds.", "caveat": "In rev-vdW-DF2's tests of this slab with Cl, CO and an adatom, a finer k-mesh than the energies' moved an energy of adsorption by up to 0.02 eV (1.3%), a wider cell (where the site was the same) by 0.006 eV (0.4%), and more held layers by 0.03 eV (1.7%), where the percentages are of those energies' mean size. The clean slab has no moment in rev-vdW-DF2, but r²SCAN+rVV10 has a magnetic state that is 2 meV an atom lower, which isn't used.", "series": ["Thermal ALD on Rh(211) with B2H6, in which the metal's precursor changes", "Thermal ALD on Rh(211) from Rh(acac)(CO)2, in which the co-reactant changes", "Thermal ALD from Rh(acac)(CO)2 and B2H6, in which the film or its face changes"], "conditions": "Rh(acac)(CO)2 at 10 Pa for 2 s, then B2H6 at 100 Pa for 10 s, each followed by 5 s in vacuum. Single BH3 units are in equilibrium with larger molecules, which are taken to land as such units with no barrier.", "method": {"slab": "The slab was cut from the crystal at rev-vdW-DF2's lattice (a = 3.811 Å), and is 8.4 Å thick, with its lowest 50% of atoms held. It has (111) terraces three atoms wide, between (100) steps.", "dft": "Plane-wave PAW DFT in our DFT code. Each adsorbed fragment and each step was calculated alone on a slab about 11 to 14 Å wide. Learned potentials proposed poses and paths, and rev-vdW-DF2 gave the structures and the adsorbates' harmonic vibrations. r²SCAN+rVV10, optB88-vdW and RPBE are single points on those. optB88-vdW is close kin to rev-vdW-DF2, so their agreement shows little. RPBE has no dispersion, and can leave a molecule unbound on those structures, which acts as a false barrier to its landing, so its kinetics means little for bulky precursors.", "network": "The steps were listed by rule: the loss of each ligand, the scissions of small fragments, chosen transfers of H and of ligands, and the ways to volatile products. A step outside that list may be faster. A metal complex or silane that any of our cycles doses is taken only in the pose in which it lands, even where a step makes it on the face. Some have a form that is lower by 0.2 to about 2 eV, so such a step can be far too slow. A larger ligand breaks down only by the one or two routes that a rough search with the learned potential PET-MAD found easiest, and takes H in one order. That choice matters: for one Ru precursor, adding other cycles' carbon fragments cut the growth 7 to 600 times, and the precursor's own deposition thousands of times.", "rates": "Harmonic transition-state theory, on the adsorbates' own modes less a saddle's lowest, with those under 50 cm⁻¹ raised to that, and ideal gases with their full entropy. There's no tunnelling, and equivalent paths count once. Diffusion and a molecule's landing in its adsorbed state are assumed to have no barrier. An atom joins or leaves a solid, with no barrier, as a bare adatom. On a flat face a lone one usually lies well above the solid, so the last ligand may leave more easily at a real step or island. A metal atom can also do so with one of the face's O, as at a kink, and in a further run with one halogen. Either can give etching, which may or may not be real. Where DFT's layers of a compound film's own elements, or of Al or Zn, gather into islands, atoms also pass straight between those and the solids, which can speed etching as well as growth, though a step's values are a lone adatom's. Other atoms first have to leave theirs.", "simulation": "Our own mean-field rate equations, with 15 sites a nm² and nothing fitted to measurements, ran from the clean face for up to 100 cycles. Residues can go on building up for thousands, so even a growth that isn't marked as still changing may later fall, or stop. By-products never return, one with a metal, Si or B but no C or H leaves no faster than its vapour pressure in that functional allows (where it isn't also a reactant, and the calculated solids and 100 Pa of O2 can make it up; RPBE's is often many powers of ten above the others', and can give false etching), and the face keeps its structure. In a cycle, residues stay on top and block the face, and a solid that their chemical potentials favour is only noted. The precursor was also run by itself, on the steps that all its cycles on this face share, and once more with its metal's carbides, nitrides, oxides and phosphides free to grow and one atomic layer of the film within reach. Any carbon of its own can also become graphite, with no barrier, in a third such run, and in no other. In those three its own O, and its N except on a nitride, are crowded as its other fragments are. No other solid has a surface of its own, so the model can miss the growth of an oxide that ends a real window. The cycles ended sooner only where they repeated exactly, or were very slow to integrate. Any others are marked as still changing if their deposit varied by over 5% plus 0.005 atoms a nm² in the last 30, unless they swing. A swing's mean can depend on the time steps. Si or B that nothing takes up stays adsorbed, so its dose limits itself by assumption. Bare foreign adatoms that are under 1e-20 a site name no solid, unless the face also holds islands of them, or bare carbon chains.", "crowding": "A fragment's binding weakens as in DFT's layers of it, or of one with the same two or more atoms other than H, and steeply beyond the densest, which a small cell can make too sharp for a large ligand. Any other, and NH3, is raised by the layer's spreading pressure times its van der Waals footprint, and if it's volatile by at most its binding. Any attraction in DFT's layers is left out, unless single atoms gather into islands. A gas with a calculated vapour pressure counts as volatile above 1e-4 Pa, a sharp switch that can itself start or stop the growth. Only this cycle's own layers lend their curves, so another cycle on this face may crowd the same fragment differently. A molecule that may lie on top of the layer takes almost no room, so one that evaporates slowly can pile up past a layer. A metal complex's saddle is raised as its reactants are, and any other by the mean of its two sides. There are no hydrogen bonds between unlike species, so NH3 and H2O are hindered too much. In 5678 of our rev-vdW-DF2 calculations of a fragment or a saddle in a layer of another, made after this rule was chosen, the mean rise was 0.52 eV, and 0.80 eV by this rule, whose mean error was 0.50 eV (77% of the rises' mean size). 40% of those layers were of O, CO, Cl or F, and 75% on pure metals. A full layer can jam, since a step's products need their whole size in it, which can give a false lack of growth. Growth can be very sensitive to those sizes: making one residue 7% smaller cut one cycle's a hundredfold, and giving fragments that differ only in H their own sizes, in place of one, moved some onsets by over 200 K, in several functionals alike. The model also assumes that H crowds only H, that bare metal atoms crowd only each other, that a co-reactant's own O, N, halogen, Si, B, Al or Zn species crowd only each other (but for O beside a halide or oxide precursor), and that all the rest crowd each other. In DFT's layers those groups do crowd each other. The assumption stands in for a real layer's defects and for reactions on top of it, so the groups' amounts can add up to more than a real face holds. One further run has a single group. Where a layer was calculated in two cells, and its lone fragment binds more strongly in the wider one than in the narrower, that gain is left out, as is any smaller repulsion. B with one or two H or halogens and no layer of its own is assumed to be crowded as B is, since by its footprint a full layer of B could never leave."}, "checks_against_measurements": ["This model missed our pass mark against published processes (70% of each outcome right, and temperatures within 50 K, better than guessing their median and 75% in order). So did an earlier version, whose cases guided its changes. It ran at its own doses, on flat faces, and is fitted to no case, but wasn't built blind to any. Growth counted, self-limited or not, at any temperature that the paper tried, unless one foreign solid stayed favoured. The figures are rev-vdW-DF2's. Its new cases are too few for a pass. Of 6 processes that grew the metal, it grew it in 3, but all of those are just old cases with one more dose. In 6 that grew an oxide or a nitride, it grew no metal, but nothing else either. For 7 precursors, its temperatures of decomposition were a mean 219 K from the published ones (42% of the absolute temperature; +162 K with its sign), or 120 K (23%; +40 K) if their carbon can become graphite, against 85 K for guessing their median. Many of the published ones are only upper bounds, and one is disputed. On the old cases, which are no test of the changes, it grew the metal in 19 of the 24 that did (RPBE in 4, and rev-vdW-DF2 in 2 if every adsorbate crowds every other), and wrongly in 3 of the 11 that didn't. It was off by 78 K (16%; +58 K) in 18 lowest reported temperatures of growth, against 47 K for guessing, and by 267 K (50%; +255 K) in 8 of decomposition, or 126 K (24%; +37 K) with graphite, against 86 K. Temperatures outside 50 to 650 °C count as those ends, and without graphite 9 of the 15 precursors didn't decompose below 650 °C. Most of the processes that grew the metal burn the ligands of Ru, Rh or Ir, and none confirms the model's growth from a chloride, or of a silicide or an aluminide.", "Against the tabulated enthalpies of 26 whole reactions of 12 precursors (halides, carbonyls and RuO₄), for each molecule of precursor, the mean absolute error was 1.57 eV (47% of the mean size) in rev-vdW-DF2, 1.59 (47%) in r²SCAN+rVV10, 1.94 (57%) in optB88-vdW and 1.76 (52%) in RPBE. Every one was too far uphill in every method, so the methods' spread doesn't show this error. VASP repeated three of them in all but RPBE, and was a further 0.05 to 0.36 eV uphill (2% to 13% of the error). In rev-vdW-DF2, 93 differences between them of over 0.3 eV (5.1 on average) were 15% off, and 95% had the right sign. So rev-vdW-DF2 missed our pass mark (0.5 eV and 15%). For 3 that burn two precursors' ligands, the mean absolute error was 5.53 eV (8.9% of the mean size) in rev-vdW-DF2, 4.46 (7.1%) in r²SCAN+rVV10, 5.67 (9.1%) in optB88-vdW and 4.88 (7.8%) in RPBE. So rev-vdW-DF2 missed our pass mark (the same).", "Against 15 barriers of small molecules on Ru, Rh, Ir and NiAl, derived from measurements (three are those of functionals that match molecular beams, one of them RPBE), the mean absolute error was 0.41 eV (46% of the mean size) in rev-vdW-DF2, 0.50 (55%) in r²SCAN+rVV10, 0.35 (39%) in optB88-vdW and 0.16 (18%) in RPBE. On average rev-vdW-DF2 put the 7 from the gas 0.56 eV (77%) too low, the 5 splittings on the surface 0.29 eV (31%) too low and the 3 recombinations 0.28 eV (22%) too high. In rev-vdW-DF2, 29 differences between them of over 0.2 eV (0.87 on average) were 58% off, and 86% had the right sign. So rev-vdW-DF2 missed our pass mark (0.2 eV and 25%, with differences under 50% off and 85% right in sign). RPBE met it. Trends between faces are barely tested. No measured case had a halogen, a precursor or a large ligand, or was on Mo or a silicide.", "Against 9 binding energies of H, O and small molecules on Ru, Rh and Ir, derived from measurements, the mean absolute error was 0.33 eV (29% of the mean size) in rev-vdW-DF2, 0.49 (43%) in r²SCAN+rVV10, 0.33 (29%) in optB88-vdW and 0.29 (25%) in RPBE. In rev-vdW-DF2, all of them were too strong. RPBE's error is mostly that of NH₃ and two alkanes, which it binds too weakly or not at all. In rev-vdW-DF2, 7 differences between them of over 0.2 eV (0.61 on average) were 25% off, and 100% had the right sign. So rev-vdW-DF2 missed our pass mark (0.2 eV and 25%, with differences under 50% off and 85% right in sign). Trends between faces are barely tested. No measured case had a halogen, a precursor or a large ligand, or was on Mo or a compound."], "this_network": {"fragments": 64, "steps": {"with a saddle": 90, "with no saddle on their lowest proposed path": 2}, "layers": 13}, "how_steps_are_given": "Each functional's list is the reaction energy and the barrier (electronic, in eV), and log10 of the rate constant per second at 200, 300 and 400 °C. All are for the bare face, and count from reactants that lie apart, so crowding changes them. A rate is the constant times each reactant's coverage, and a landing's is for one site at its dose's pressure. The bonds and the prefactor are rev-vdW-DF2's, and the prefactor goes with the electronic barrier at 300 °C. The lists of fastest steps rank only scissions, chosen transfers and desorption, and not additions or most other reverse steps, which may be faster.", "cycle": {"simulation": "rev-vdW-DF2's at 400 °C", "outcome": "no growth of Rh, with solid B favoured", "route": "A closed route for one unit of film, which doesn't run at any useful rate. It's pieced together from the commonest steps in any of that simulation's cycles, with a preference for taking up a co-reactant and for ordinary by-products.", "net": {"reaction": "Rh(acac)(CO)2(g) + 1/2 BH3(g) → Rh(s) + 1/2 BH2OC(CH3)(CHC(CH3)(O))(g) + 2 CHCOH(g) + 1/2 CO2(g)", "electronic energy, and free energy at 200, 300 and 400 °C with each gas at 1 bar, in eV": {"rev-vdW-DF2": [4.04, 2.77, 2.53, 2.29], "r²SCAN+rVV10": [4.29, 3.03, 2.79, 2.54], "optB88-vdW": [4.19, 2.92, 2.68, 2.44], "RPBE": [4.21, 2.95, 2.7, 2.46]}, "agreement": "The functionals agree on the sign at 300 °C, where they differ by up to 0.26 eV, or 10% of its mean size.", "by_other_methods": {"about": "Enthalpy at 298 K, partly from measurement. The gases and the solid's free atoms are in each method, in Gaussians, with rev-vdW-DF2's vibrations. The atoms condense by their elements' measured enthalpies of sublimation (CRC Handbook, 2000), and a compound forms from its elements in rev-vdW-DF2. It has no spin–orbit coupling, whose lowering of a heavy atom would put deposition further downhill. No rate or simulation uses it. Against the tabulated enthalpies of 12 reductions of gaseous halides and oxides by H₂, the mean absolute error was 0.46 eV (20% of the mean size) in ωB97M-V, 0.55 (23%) in ωB97M(2) and 0.35 (15%) in CCSD(T). So ωB97M-V missed our pass mark (0.5 eV and 15%). On the 26 reactions by which the slabs' methods were checked, the mean absolute error was 0.72 eV (21% of the mean size) in ωB97M-V, 0.85 (25%) in ωB97M(2) and 0.32 (9.4%) in CCSD(T). On the 3 that burn ligands, the mean absolute error was 1.68 eV (2.7% of the mean size) in ωB97M-V, 1.68 (2.7%) in ωB97M(2) and 0.32 (2.1%) in CCSD(T) (on the 1 that gave a value). No scored case had Rh or Ir.", "enthalpy_at_25_°C_eV": {"CCSD(T)": 3.81, "ωB97M-V": 3.34, "ωB97M(2)": 4.01}}}, "doses": [{"dose": "Rh(acac)(CO)2", "sum": "Rh(acac)(CO)2(g) + 3/2 CHC* + 1/2 B* → Rh(s) + 1/2 BH2OC(CH3)(CHC(CH3)(O))(g) + 2 CHCOH(g) + 1/2 CO2(g) + 3/2 C2*", "steps": [{"step": "Rh(acac)(CO)2(g) → Rh(acac)(CO)2*", "rev-vdW-DF2": [-4.12, 0.0, 3.7, 3.7, 3.6], "r²SCAN+rVV10": [-4.77, 0.0, 3.7, 3.7, 3.6], "optB88-vdW": [-4.07, 0.0, 3.7, 3.7, 3.6], "RPBE": [-1.68, 0.0, 3.7, 3.7, 3.6]}, {"step": "Rh(acac)(CO)2* → Rh(CH3C(O)CHC(CH2)O)(CO)2* + H*", "times": "1/2", "rev-vdW-DF2": [-0.28, 0.53, 8.1, 8.8, 9.3], "r²SCAN+rVV10": [-0.4, 0.47, 8.7, 9.3, 9.8], "optB88-vdW": [-0.18, 0.67, 6.5, 7.5, 8.2], "RPBE": [0.03, 0.84, 4.7, 6.0, 7.0], "bonds_at_the_saddle": "C–H 1.47 Å", "log10_prefactor": 13.4}, {"step": "Rh(CH3C(O)CHC(CH2)O)(CO)2* → Rh(CO)2* + CH3C(O)CHC(CH2)O*", "times": "1/2", "rev-vdW-DF2": [-0.23, 0.62, 5.3, 6.5, 7.3], "r²SCAN+rVV10": [-0.25, 0.65, 5.0, 6.2, 7.1], "optB88-vdW": [-0.2, 0.56, 6.0, 7.0, 7.7], "RPBE": [-0.37, 0.61, 5.4, 6.6, 7.3], "bonds_at_the_saddle": "Rh–O 3.41 Å", "log10_prefactor": 11.9}, {"step": "Rh(acac)(CO)2* → Rh(CO)2* + acac*", "times": "1/2", "rev-vdW-DF2": [-0.29, 0.33, 9.1, 9.7, 10.1], "r²SCAN+rVV10": [-0.34, 0.34, 9.0, 9.6, 10.0], "optB88-vdW": [-0.22, 0.36, 8.8, 9.4, 9.9], "RPBE": [-0.38, 0.39, 8.5, 9.2, 9.7], "bonds_at_the_saddle": "Rh–O 2.88 Å", "log10_prefactor": 12.6}, {"step": "CH3C(O)CHC(CH2)O* → CH2C(O)CHC(CH2)O* + H*", "times": "1/2", "rev-vdW-DF2": [-0.23, 0.53, 8.3, 9.0, 9.6], "r²SCAN+rVV10": [-0.37, 0.48, 8.8, 9.4, 9.9], "optB88-vdW": [-0.19, 0.59, 7.7, 8.5, 9.2], "RPBE": [0.18, 0.84, 5.0, 6.4, 7.3], "bonds_at_the_saddle": "C–H 1.42 Å", "log10_prefactor": 13.7}, {"step": "CH2C(O)CHC(CH2)O* → CH2C(O)CHC(CH)O* + H*", "times": "1/2", "rev-vdW-DF2": [-0.08, 0.58, 8.1, 9.0, 9.6], "r²SCAN+rVV10": [-0.18, 0.55, 8.4, 9.3, 9.8], "optB88-vdW": [0.03, 0.69, 6.9, 8.0, 8.8], "RPBE": [0.11, 0.78, 6.0, 7.3, 8.1], "bonds_at_the_saddle": "C–H 1.61 Å", "log10_prefactor": 14.1}, {"step": "CH2C(O)CHC(CH)O* → CH2C(O)CHC(C)O* + H*", "times": "1/2", "rev-vdW-DF2": [-0.25, 0.59, 8.3, 9.2, 9.8], "r²SCAN+rVV10": [-0.29, 0.62, 8.0, 9.0, 9.6], "optB88-vdW": [-0.18, 0.69, 7.2, 8.3, 9.1], "RPBE": [-0.32, 0.57, 8.6, 9.4, 10.0], "bonds_at_the_saddle": "C–H 1.46 Å", "log10_prefactor": 14.4}, {"step": "CH2C(O)CHC(C)O* → CHC(O)CHC(C)O* + H*", "times": "1/2", "rev-vdW-DF2": [0.17, 0.86, 5.3, 6.6, 7.6], "r²SCAN+rVV10": [0.09, 0.85, 5.4, 6.7, 7.7], "optB88-vdW": [0.29, 0.99, 4.0, 5.6, 6.7], "RPBE": [0.39, 1.09, 2.9, 4.7, 6.0], "bonds_at_the_saddle": "C–H 1.61 Å", "log10_prefactor": 14.2}, {"step": "CHC(O)CHC(C)O* → CC(O)CHC(C)O* + H*", "times": "1/2", "rev-vdW-DF2": [-0.59, 0.54, 9.0, 9.8, 10.4], "r²SCAN+rVV10": [-0.66, 0.52, 9.1, 9.9, 10.4], "optB88-vdW": [-0.49, 0.62, 8.1, 9.0, 9.7], "RPBE": [-0.63, 0.51, 9.3, 10.0, 10.6], "bonds_at_the_saddle": "C–H 1.53 Å", "log10_prefactor": 14.5}, {"step": "CC(O)CHC(C)O* → CHC(C)O* + CCO*", "times": "1/2", "rev-vdW-DF2": [0.15, 1.38, 0.2, 2.7, 4.5], "r²SCAN+rVV10": [0.2, 1.6, -2.2, 0.8, 2.8], "optB88-vdW": [0.11, 1.29, 1.1, 3.5, 5.1], "RPBE": [-0.28, 1.0, 4.3, 6.1, 7.3], "bonds_at_the_saddle": "C–C 1.95 Å", "log10_prefactor": 14.8}, {"step": "Rh(CO)2* → Rh(CO)* + CO*", "rev-vdW-DF2": [-0.12, 0.19, 10.4, 10.7, 11.0], "r²SCAN+rVV10": [-0.1, 0.2, 10.3, 10.7, 10.9], "optB88-vdW": [-0.12, 0.18, 10.5, 10.9, 11.1], "RPBE": [-0.19, 0.2, 10.3, 10.7, 11.0], "bonds_at_the_saddle": "Rh–C 2.98 Å", "log10_prefactor": 12.4}, {"step": "CHC(C)O* → CCO* + CH*", "times": "1/2", "rev-vdW-DF2": [-0.44, 0.91, 4.3, 5.9, 7.1], "r²SCAN+rVV10": [-0.55, 0.96, 3.8, 5.5, 6.7], "optB88-vdW": [-0.31, 1.03, 3.0, 4.9, 6.2], "RPBE": [-0.28, 1.11, 2.2, 4.2, 5.6], "bonds_at_the_saddle": "C–C 1.88 Å", "log10_prefactor": 13.9}, {"step": "Rh(CO)* → Rh* + CO*", "rev-vdW-DF2": [-0.03, 0.23, 10.4, 10.9, 11.2], "r²SCAN+rVV10": [-0.03, 0.24, 10.4, 10.9, 11.2], "optB88-vdW": [-0.07, 0.19, 10.9, 11.3, 11.5], "RPBE": [-0.05, 0.16, 11.2, 11.5, 11.7], "bonds_at_the_saddle": "Rh–C 2.53 Å", "log10_prefactor": 12.9}, {"step": "CHC* → C2* + H*", "times": "3/2", "rev-vdW-DF2": [0.39, 1.05, 3.4, 5.1, 6.4], "r²SCAN+rVV10": [0.32, 1.05, 3.4, 5.2, 6.4], "optB88-vdW": [0.44, 1.11, 2.7, 4.6, 5.9], "RPBE": [0.48, 1.13, 2.5, 4.5, 5.8], "bonds_at_the_saddle": "C–H 1.56 Å", "log10_prefactor": 14.4}, {"step": "CO* → C* + O*", "times": "1/2", "rev-vdW-DF2": [0.45, 1.7, -5.8, -2.8, -0.6], "r²SCAN+rVV10": [0.34, 1.67, -5.5, -2.5, -0.4], "optB88-vdW": [0.59, 1.78, -6.7, -3.5, -1.2], "RPBE": [0.75, 2.07, -9.8, -6.0, -3.4], "bonds_at_the_saddle": "C–O 2.04 Å", "log10_prefactor": 12.2}, {"step": "CO* + O* → CO2*", "times": "1/2", "rev-vdW-DF2": [0.62, 1.23, -1.0, 1.3, 2.9], "r²SCAN+rVV10": [0.47, 1.14, -0.1, 2.0, 3.5], "optB88-vdW": [0.7, 1.29, -1.7, 0.7, 2.4], "RPBE": [1.05, 1.63, -5.2, -2.2, -0.1], "bonds_at_the_saddle": "C–O 1.89 Å", "log10_prefactor": 12.1}, {"step": "CO2* → CO2(g)", "times": "1/2", "rev-vdW-DF2": [0.69, 0.69, 9.2, 10.5, 11.4], "r²SCAN+rVV10": [1.05, 1.05, 5.5, 7.4, 8.7], "optB88-vdW": [0.61, 0.61, 10.0, 11.2, 11.9], "RPBE": [-0.37, 0.0, 13.0, 13.1, 13.1], "log10_prefactor": 16.6}, {"step": "CH* → C* + H*", "times": "1/2", "rev-vdW-DF2": [-0.16, 0.72, 6.8, 7.9, 8.7], "r²SCAN+rVV10": [-0.24, 0.72, 6.8, 7.9, 8.7], "optB88-vdW": [-0.09, 0.81, 5.8, 7.1, 8.0], "RPBE": [-0.11, 0.77, 6.2, 7.5, 8.3], "bonds_at_the_saddle": "C–H 1.37 Å", "log10_prefactor": 14.2}, {"step": "CO* + C* → CCO*", "rev-vdW-DF2": [0.96, 1.41, -2.0, 0.7, 2.5], "r²SCAN+rVV10": [1.08, 1.55, -3.4, -0.5, 1.5], "optB88-vdW": [0.93, 1.38, -1.6, 1.0, 2.7], "RPBE": [1.0, 1.44, -2.3, 0.4, 2.3], "bonds_at_the_saddle": "C–C 1.90 Å", "log10_prefactor": 13.1}, {"step": "CCO* + H* → CCOH*", "times": "2", "rev-vdW-DF2": [0.13, 1.21, 0.1, 2.3, 3.9], "r²SCAN+rVV10": [0.17, 1.33, -1.1, 1.3, 3.0], "optB88-vdW": [0.14, 1.26, -0.4, 1.9, 3.5], "RPBE": [0.16, 1.39, -1.7, 0.8, 2.6], "bonds_at_the_saddle": "O–H 1.42 Å", "log10_prefactor": 13.0}, {"step": "CCOH* + H* → CHCOH*", "times": "2", "rev-vdW-DF2": [0.21, 0.57, 6.9, 8.0, 8.7], "r²SCAN+rVV10": [0.24, 0.61, 6.4, 7.6, 8.4], "optB88-vdW": [0.15, 0.58, 6.8, 7.9, 8.6], "RPBE": [0.29, 0.58, 6.7, 7.9, 8.6], "bonds_at_the_saddle": "C–H 1.57 Å", "log10_prefactor": 13.0}, {"step": "CHCOH* → CHCOH(g)", "times": "2", "rev-vdW-DF2": [3.81, 3.81, -21.6, -14.7, -9.8], "r²SCAN+rVV10": [4.22, 4.22, -26.0, -18.3, -12.9], "optB88-vdW": [3.66, 3.66, -20.0, -13.3, -8.7], "RPBE": [2.75, 2.75, -10.3, -5.3, -1.8], "log10_prefactor": 18.8}, {"step": "B* + H* → BH*", "times": "1/2", "note": "Its lowest proposed path had no saddle. Any further barrier is the height of a pose on that path over the lowest one.", "rev-vdW-DF2": [0.29, 0.29, 10.0, 10.6, 11.1], "r²SCAN+rVV10": [0.34, 0.34, 9.5, 10.2, 10.7], "optB88-vdW": [0.3, 0.31, 9.9, 10.5, 10.9], "RPBE": [0.27, 0.27, 10.3, 10.8, 11.2], "log10_prefactor": 13.2}, {"step": "BH* + H* → BH2*", "times": "1/2", "rev-vdW-DF2": [0.38, 0.41, 8.2, 9.1, 9.7], "r²SCAN+rVV10": [0.53, 0.54, 6.8, 7.9, 8.7], "optB88-vdW": [0.31, 0.33, 9.0, 9.7, 10.2], "RPBE": [0.35, 0.36, 8.7, 9.5, 10.0], "bonds_at_the_saddle": "B–H 1.61 Å", "log10_prefactor": 12.6}, {"step": "acac* + BH2* → BH2OC(CH3)(CHC(CH3)(O))*", "times": "1/2", "rev-vdW-DF2": [-0.04, 0.81, 3.6, 5.0, 6.1], "r²SCAN+rVV10": [-0.04, 0.87, 3.0, 4.6, 5.7], "optB88-vdW": [-0.07, 0.89, 2.7, 4.4, 5.5], "RPBE": [0.41, 1.11, 0.5, 2.5, 3.9], "bonds_at_the_saddle": "B–O 2.18 Å", "log10_prefactor": 12.2}, {"step": "BH2OC(CH3)(CHC(CH3)(O))* → BH2OC(CH3)(CHC(CH3)(O))(g)", "times": "1/2", "rev-vdW-DF2": [2.59, 2.59, -9.9, -4.8, -1.4], "r²SCAN+rVV10": [3.22, 3.22, -16.6, -10.4, -6.1], "optB88-vdW": [2.43, 2.43, -8.2, -3.5, -0.2], "RPBE": [0.46, 0.46, 12.8, 13.1, 13.1], "log10_prefactor": 17.9}, {"step": "Rh* → Rh(s)", "reaction_energy_eV": {"rev-vdW-DF2": -0.4, "r²SCAN+rVV10": -0.39, "optB88-vdW": -0.38, "RPBE": -0.34}}]}, {"dose": "B2H6", "sum": "1/2 BH3(g) + 3/2 C2* → 3/2 CHC* + 1/2 B*", "steps": [{"step": "BH3(g) → BH3*", "times": "1/2", "rev-vdW-DF2": [-2.74, 0.0, 0.8, 2.4, 3.6], "r²SCAN+rVV10": [-3.06, 0.0, 0.1, 1.9, 3.2], "optB88-vdW": [-2.51, 0.0, 1.4, 2.9, 4.0], "RPBE": [-2.15, 0.0, 1.3, 2.9, 4.0]}, {"step": "BH3* → BH2* + H*", "times": "1/2", "rev-vdW-DF2": [-0.42, 0.21, 11.9, 12.2, 12.5], "r²SCAN+rVV10": [-0.47, 0.23, 11.7, 12.1, 12.4], "optB88-vdW": [-0.35, 0.18, 12.2, 12.5, 12.7], "RPBE": [-0.34, 0.15, 12.5, 12.8, 13.0], "bonds_at_the_saddle": "B–H 2.03 Å", "log10_prefactor": 14.1}, {"step": "BH2* → BH* + H*", "times": "1/2", "rev-vdW-DF2": [-0.38, 0.03, 12.7, 12.8, 12.8], "r²SCAN+rVV10": [-0.53, 0.01, 12.9, 12.9, 13.0], "optB88-vdW": [-0.31, 0.02, 12.8, 12.8, 12.9], "RPBE": [-0.35, 0.01, 12.8, 12.9, 12.9], "bonds_at_the_saddle": "B–H 1.61 Å", "log10_prefactor": 13.0}, {"step": "BH* → B* + H*", "times": "1/2", "note": "Its lowest proposed path had no saddle. Any further barrier is the height of a pose on that path over the lowest one.", "rev-vdW-DF2": [-0.29, 0.0, 13.0, 13.1, 13.1], "r²SCAN+rVV10": [-0.34, 0.0, 13.0, 13.1, 13.1], "optB88-vdW": [-0.3, 0.0, 13.0, 13.1, 13.1], "RPBE": [-0.27, 0.0, 13.0, 13.1, 13.1], "log10_prefactor": 13.1}, {"step": "C2* + H* → CHC*", "times": "3/2", "rev-vdW-DF2": [-0.39, 0.66, 6.0, 7.2, 8.1], "r²SCAN+rVV10": [-0.32, 0.73, 5.3, 6.6, 7.6], "optB88-vdW": [-0.44, 0.67, 5.9, 7.2, 8.0], "RPBE": [-0.48, 0.65, 6.1, 7.3, 8.2], "bonds_at_the_saddle": "C–H 1.56 Å", "log10_prefactor": 13.1}]}]}, "competing_reactions": {"fastest_steps_of_each_reactant_and_ligand": {"Rh(acac)(CO)2*": [{"step": "Rh(acac)(CO)2* → Rh(acac)(CO)* + CO*", "rev-vdW-DF2": [-0.26, 0.12, 11.9, 12.1, 12.2], "r²SCAN+rVV10": [-0.26, 0.13, 11.8, 12.0, 12.2], "optB88-vdW": [-0.25, 0.11, 12.0, 12.2, 12.3], "RPBE": [-0.38, 0.07, 12.3, 12.5, 12.6], "bonds_at_the_saddle": "Rh–C 2.44 Å", "log10_prefactor": 13.1}, {"step": "Rh(acac)(CO)2* → Rh(CO)2* + acac*", "values": "as above"}, {"step": "Rh(acac)(CO)2* → Rh(CH3C(O)CHC(CH2)O)(CO)2* + H*", "values": "as above"}, {"step": "Rh(acac)(CO)2* → Rh(acac)(CO)2(g)", "rev-vdW-DF2": [4.12, 4.12, -25.6, -18.0, -12.7], "r²SCAN+rVV10": [4.77, 4.77, -32.5, -23.7, -17.5], "optB88-vdW": [4.07, 4.07, -25.2, -17.6, -12.3], "RPBE": [1.68, 1.68, 0.3, 3.4, 5.6], "log10_prefactor": 18.2}], "BH3*": [{"step": "BH3* → BH2* + H*", "values": "as above"}, {"step": "BH3* → BH3(g)", "rev-vdW-DF2": [2.74, 2.74, -12.5, -7.5, -3.9], "r²SCAN+rVV10": [3.06, 3.06, -16.0, -10.3, -6.3], "optB88-vdW": [2.51, 2.51, -10.2, -5.5, -2.2], "RPBE": [2.15, 2.15, -6.3, -2.3, 0.5], "log10_prefactor": 16.6}], "acac*": [{"step": "acac* → CH3C(O)CHC(CH2)O* + H*", "rev-vdW-DF2": [-0.22, 0.56, 7.7, 8.5, 9.0], "r²SCAN+rVV10": [-0.31, 0.52, 8.1, 8.8, 9.3], "optB88-vdW": [-0.15, 0.68, 6.4, 7.4, 8.2], "RPBE": [0.04, 0.82, 4.9, 6.2, 7.1], "bonds_at_the_saddle": "C–H 1.45 Å", "log10_prefactor": 13.4}], "CO*": [{"step": "CO* → C* + O*", "values": "as above"}, {"step": "CO* → CO(g)", "rev-vdW-DF2": [2.17, 2.17, -6.7, -2.8, -0.1], "r²SCAN+rVV10": [2.37, 2.37, -8.8, -4.5, -1.6], "optB88-vdW": [2.11, 2.11, -6.1, -2.3, 0.3], "RPBE": [1.76, 1.76, -2.3, 0.9, 3.0], "log10_prefactor": 16.3}]}, "the_precursor_alone": {"about": "One dose and purge of the precursor on the clean face at 400 °C, in rev-vdW-DF2's simulation.", "gases_given_off_less_taken_up_per_nm2": {"CO(g)": 15, "H2(g)": 14, "Rh(acac)(CO)2(g)": -3.9}, "left_on_each_nm2": {"C2*": 4.2, "C*": 3.1}, "one_of_its_routes": "Rh(acac)(CO)2(g) → Rh(s) + 4 CO(g) + 7/2 H2(g) + 3/2 C2*", "steps": [{"step": "Rh(acac)(CO)2(g) → Rh(acac)(CO)2*", "values": "as above"}, {"step": "Rh(acac)(CO)2* → Rh(CO)2* + acac*", "values": "as above"}, {"step": "acac* → CH3C(O)CHC(CH2)O* + H*", "values": "as above"}, {"step": "CH3C(O)CHC(CH2)O* → CH2C(O)CHC(CH2)O* + H*", "values": "as above"}, {"step": "CH2C(O)CHC(CH2)O* → CH2C(O)CHC(CH)O* + H*", "values": "as above"}, {"step": "CH2C(O)CHC(CH)O* → CH2C(O)CHC(C)O* + H*", "values": "as above"}, {"step": "CH2C(O)CHC(C)O* → CHC(O)CHC(C)O* + H*", "values": "as above"}, {"step": "CHC(O)CHC(C)O* → CC(O)CHC(C)O* + H*", "values": "as above"}, {"step": "CC(O)CHC(C)O* → CHC(C)O* + CCO*", "values": "as above"}, {"step": "Rh(CO)2* → Rh(CO)* + CO*", "values": "as above"}, {"step": "CHC(C)O* → CCO* + CH*", "values": "as above"}, {"step": "Rh(CO)* → Rh* + CO*", "values": "as above"}, {"step": "CCO* → CO* + C*", "times": "2", "rev-vdW-DF2": [-0.96, 0.45, 8.7, 9.5, 10.1], "r²SCAN+rVV10": [-1.08, 0.47, 8.5, 9.4, 10.0], "optB88-vdW": [-0.93, 0.45, 8.7, 9.5, 10.1], "RPBE": [-1.0, 0.44, 8.8, 9.6, 10.2], "bonds_at_the_saddle": "C–C 1.90 Å", "log10_prefactor": 13.5}, {"step": "CO* → CO(g)", "times": "4", "values": "as above"}, {"step": "CH* → C* + H*", "values": "as above"}, {"step": "2 C* → C2*", "times": "3/2", "rev-vdW-DF2": [0.57, 2.02, -8.1, -4.4, -1.8], "r²SCAN+rVV10": [0.72, 2.25, -10.6, -6.4, -3.5], "optB88-vdW": [0.42, 1.91, -7.0, -3.4, -1.0], "RPBE": [0.5, 1.9, -6.9, -3.4, -0.9], "bonds_at_the_saddle": "C–C 1.93 Å", "log10_prefactor": 13.3}, {"step": "2 H* → H2*, with no saddle by assumption", "times": "7/2", "note": "Many starts of H2* fell apart as they relaxed on the learned potential PET-MAD, so the simulation lets it split and rejoin with no saddle, beside any path that has one. DFT didn't test that.", "reaction_energy_eV": {"rev-vdW-DF2": 0.54, "r²SCAN+rVV10": 0.6, "optB88-vdW": 0.52, "RPBE": 0.48}}, {"step": "H2* → H2(g)", "times": "7/2", "rev-vdW-DF2": [0.59, 0.59, 8.3, 9.3, 10.0], "r²SCAN+rVV10": [0.75, 0.75, 6.5, 7.8, 8.7], "optB88-vdW": [0.52, 0.52, 9.0, 9.8, 10.4], "RPBE": [0.38, 0.38, 10.5, 11.1, 11.5], "log10_prefactor": 14.4}, {"step": "Rh* → Rh(s)", "values": "as above"}]}, "by_thermodynamics": {"about": "Each reactant's most favourable overall reaction by itself or with the film, whatever its rate, among the calculated solids and this network's gases, by rev-vdW-DF2's free energy at 300 °C.", "Rh(acac)(CO)2": {"reaction": "Rh(acac)(CO)2(g) → Rh(s) + 13/4 C(s) + 2 CO2(g) + 7/4 CH4(g)", "electronic energy, and free energy at 200, 300 and 400 °C with each gas at 1 bar, in eV": {"rev-vdW-DF2": [-2.56, -4.16, -4.47, -4.76], "r²SCAN+rVV10": [-2.56, -4.16, -4.46, -4.75], "optB88-vdW": [-2.48, -4.07, -4.38, -4.67], "RPBE": [-2.2, -3.8, -4.1, -4.4]}, "agreement": "The functionals agree on the sign at 300 °C, where they differ by up to 0.37 eV, or 9% of its mean size."}, "B2H6": {"reaction": "14/3 Rh(s) + B2H6(g) → 2/3 Rh7B3(s) + 3 H2(g)", "electronic energy, and free energy at 200, 300 and 400 °C with each gas at 1 bar, in eV": {"rev-vdW-DF2": [-1.69, -3.19, -3.42, -3.66], "r²SCAN+rVV10": [-1.69, -3.18, -3.42, -3.66], "optB88-vdW": [-1.39, -2.88, -3.12, -3.36], "RPBE": [-1.43, -2.92, -3.15, -3.4]}, "agreement": "The functionals agree on the sign at 300 °C, where they differ by up to 0.30 eV, or 9% of its mean size."}}, "decomposition_in_the_gas": {"method": "Single points in Gaussian bases in our DFT code, on PBE0-D3(BJ) structures, for the single steps that a search with the learned potential OrbMol-v2 found likeliest. Saddles have transition-state theory's rates, and bonds that break without one a ceiling, from rejoining at every collision. The rates are for 10 Pa of the vapour in 100 Pa of N2, and are forward ones alone, so less is lost where the products rejoin. Surfaces, chains and routes of several steps aren't counted, and can be far faster. Against 5 measured rates of silanes' and aluminium alkyls' eliminations at high pressure, the rates were off by a mean factor of 18.1 in ωB97M-V, 19.8 in PBE0-D3(BJ) and 86.0 in r²SCAN-D4. As free-energy barriers, in ωB97M-V, 8 differences between them of over 0.2 eV (0.68 on average) were 29% off, and 100% had the right sign. So ωB97M-V missed our pass mark (tenfold, with differences under 50% off and 85% right in sign). No transition metal's rate was checked, nor the slowing at low pressure. These rates aren't in the simulation.", "Rh(acac)(CO)2": {"no_result": "It isn't given here."}, "B2H6": {"fastest_at_400_°C": "BH3 → BH + H2", "doubts": ["These are the rates of the route through single BH3 alone, and neither the vapour's rate nor a ceiling on it: at 300 °C it's mostly oligomers, which may decompose far faster by themselves.", "The splitting of B2H6 isn't counted as decomposition. In ωB97M-V, under 0.1% of the formula units in 10 Pa are single BH3 at 100 °C, and 12.3% at 400 °C. The total lacks their reactions with each other, and the oligomers' own channels."], "log10 of the calculated channels' forward rate per second at 200, 300 and 400 °C": {"ωB97M-V": [-31.9, -23.5, -17.6], "PBE0-D3(BJ)": [-34.6, -25.7, -19.4], "r²SCAN-D4": [-33.9, -25.1, -19.0], "ωB97M(2)": [-32.9, -24.3, -18.2], "CCSD(T)": [-30.6, -22.4, -16.6]}}}}, "simulated_growth": {"about": "Simulated every 25 °C. Growth is the metal's atoms a nm² in the last cycle, and counts from 0.15. It's unlimited, as in chemical vapour deposition, if it's over 30 or if a dose of the precursor by itself still deposits over a quarter as much after 200 to 1,900 s of it, on the shared steps, which lack any traps or routes that this cycle's add. That deposit may then still be changing, by tenfold or more. What one reactant deposits otherwise is named at about that share, and etching is a net loss of the metal. Such rates assume an endless supply of gas. Self-limited growth needn't be saturated, since the cycle may clear the residues that stop a reactant by itself. A window is where growth is self-limited, the metal's share of the deposit is within 9 at.% of the film's, the precursor doesn't go on depositing with its residues, and no foreign solid is named. One is named only if it's favoured at the end of every dose (in unlimited growth, of the precursor's), among the elements and the incomplete set of compounds, nearly all binary, that were calculated. The face also has to hold over one atom a nm² of each of its foreign elements, even if only in whole ligands, so a solid may be favoured within a window too. Of several, the one that gains most for each of its atoms is named, though another may be more stable. All four functionals put every checked deposition from a halide, a carbonyl or RuO4 too far uphill, by about half of its enthalpy's mean size, so a lack of growth, or etching, may be false even where they agree.", "doubt": "In the model all sites are alike, and each fragment and top has the best place that was found, so on this face every site can act as the step's edge, and the terraces have no paths of their own. As the precursor lands, a ligand already lets go of much of its hold on the metal, so its binding includes that, and its first barriers aren't those of the whole molecule. Whether a search finds such a form is partly chance, and can make similar precursors' binding differ by over 2 eV. The precursor's carbon has no sink in the model's main runs, so any that stays shuts the face, and limits the growth by assumption. A lack of deposition by the precursor alone, or a window's upper end, is therefore no sign that it's stable. In the other limit, if its carbon can also become graphite with no barrier, which may be too easy, the precursor alone first goes on depositing at 125 °C in rev-vdW-DF2. Only bare C atoms and chains become graphite, so any other fragments can jam the face, and delay that by over 100 K. Near or below the simulated amounts of B* and C*, DFT's layers rebuild the face or react, so their saturation is unsure, and a real face may go on reacting.", "rev-vdW-DF2": {"outcomes": {"50 °C": "no growth of Rh, with solid C favoured", "75 to 150 °C": "no growth of Rh, with solid B13C2 favoured", "175 to 650 °C": "no growth of Rh, with solid B favoured"}, "°C": [100, 150, 200, 250, 300, 350, 400], "Rh in a cycle": [0, 0, 0, 0, 0, 0, 0], "Rh from the precursor alone, with no sink for its carbon": [0.0072, 0, 0, 0, 0, 0, 0], "Rh from the precursor alone, if its residues can form solids, and its carbon graphite, with no barrier": [0.021, 5.1, 26, 460, 5600, 45000, 130000], "C left in broken ligands by its first dose": [9.9, 13, 11, 11, 11, 11, 12], "at_400_°C_where_the_cycles_give_no_growth": {"left_on_each_nm2": {"B*": 24, "C2*": 5.4, "C*": 2.8}, "most_limiting_step": "The face is still slowly filling with C, of which the doses remove less than they bring."}}, "r²SCAN+rVV10": {"outcomes": {"50 to 200 °C": "no growth of Rh, with solid B13C2 favoured", "225 to 650 °C": "no growth of Rh, with solid B favoured"}, "°C": [100, 150, 200, 250, 300, 350, 400], "Rh in a cycle": [0, 0, 0, 0, 0, 0, 0], "Rh from the precursor alone, with no sink for its carbon": [0.0054, 0, 0, 0, 0.0071, 0, 0], "Rh from the precursor alone, if its residues can form solids, and its carbon graphite, with no barrier": [0.01, 0.39, 6.6, 37, 480, 4700, 33000], "C left in broken ligands by its first dose": [12, 12, 13, 11, 11, 11, 12], "at_400_°C_where_the_cycles_give_no_growth": {"left_on_each_nm2": {"B*": 24, "C2*": 5.3, "C*": 3.2}, "most_limiting_step": "The face is still slowly filling with C, of which the doses remove less than they bring."}}, "optB88-vdW": {"outcomes": {"50 °C": "no growth of Rh, with solid C favoured", "75 to 175 °C": "no growth of Rh, with solid B13C2 favoured", "200 to 650 °C": "no growth of Rh, with solid B favoured"}, "°C": [100, 150, 200, 250, 300, 350, 400], "Rh in a cycle": [0, 0, 0, 0, 0, 0, 0], "Rh from the precursor alone, with no sink for its carbon": [0, 0, 0, 0, 0, 0, 0], "Rh from the precursor alone, if its residues can form solids, and its carbon graphite, with no barrier": [0, 6.0, 7.6, 58, 850, 9100, 89000], "C left in broken ligands by its first dose": [10, 15, 14, 11, 11, 12, 13], "at_400_°C_where_the_cycles_give_no_growth": {"left_on_each_nm2": {"B*": 24, "C2*": 5.7, "C*": 2.5}, "most_limiting_step": "None was found within a few cycles, but making C2H2* → C2H2(g) ten times faster both ways helps later. Over the last 20 of 200 more cycles the mean growth is 0.049 with that haste, and 0.00039 without. No other step was followed so long."}}, "RPBE": {"outcomes": {"50 °C": "no growth of Rh, with solid RhB favoured", "75 to 175 °C": "no growth of Rh, with solid B13C2 favoured", "200 to 650 °C": "no growth of Rh, with solid B favoured"}, "°C": [100, 150, 200, 250, 300, 350, 400], "Rh in a cycle": [0, 0, 0, 0, 0, 0, 0], "Rh from the precursor alone, with no sink for its carbon": [0, 0, 0, 0, 0, 0, 0], "Rh from the precursor alone, if its residues can form solids, and its carbon graphite, with no barrier": [0.082, 5.4, 64, 900, 6900, 34000, 100000], "still_changing_in_the_last_cycle": "75 °C", "C left in broken ligands by its first dose": [6.0, 13, 11, 9.6, 9.4, 9.3, 8.9], "at_400_°C_where_the_cycles_give_no_growth": {"left_on_each_nm2": {"B*": 24, "C*": 6.0, "C2*": 1.4, "Rh*": 0.079}, "most_limiting_step": "The face is still slowly filling with C, of which the doses remove less than they bring."}}, "rev-vdW-DF2, if every adsorbate crowds every other": {"50 to 175 °C": "no growth of Rh, with solid C favoured", "200 to 475 °C": "no growth of Rh, with solid RhB favoured", "500 to 650 °C": "no growth of Rh, with solid B favoured"}}, "one_simulated_cycle": {"about": "Cycle 100 of rev-vdW-DF2's simulation at 400 °C, on each nm². Only the largest amounts are given.", "doses": [{"dose": "Rh(acac)(CO)2", "gases_given_off_less_taken_up": {"CO(g)": 0.0061, "H2(g)": 0.0052}, "left_after_its_purge": {"B*": 24, "C2*": 5.4, "C*": 2.8}}, {"dose": "B2H6", "gases_given_off_less_taken_up": {}, "left_after_its_purge": {"B*": 24, "C2*": 5.4, "C*": 2.8}}]}, "simulated_window_up_to_400_°C": {"rev-vdW-DF2": "none", "r²SCAN+rVV10": "none", "optB88-vdW": "none", "RPBE": "none", "agreement": "No functional has one.", "rev-vdW-DF2, if every adsorbate crowds every other": "none"}}